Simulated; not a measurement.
{"formula": "RbSi", "space_group": "P-43n", "property": "electric field gradients and quadrupole couplings", "method": {"name": "r²SCAN", "program": "dft", "known_error": "In our tests on 74 crystals, 83 quadrupole couplings of various elements lay typically 10% from the measured ones, and within 25% four times in five, though small ones can be far off."}, "notes": ["The gradients are for atoms at rest. Vzz is the tensor's principal value of largest size. A coupling is the size of eQVzz/h, for the isotope's tabulated quadrupole moment Q (Stone, IAEA, INDC(NDS)-0833, 2021). A site's number counts its element's sites in the structure's order.", "The remaining notes are on the crystal's structure and ground state.", "The gap in r²SCAN is typically 20 to 30% too narrow, by our tests."], "structure": {"cell": {"a": 13.097}, "sites": [["Rb", "8e", 0.1668, 0.1668, 0.1668], ["Rb", "24i", 0.0648, 0.1407, 0.6637], ["Si", "8e", 0.4348, 0.4348, 0.4348], ["Si", "24i", 0.0602, 0.4295, 0.6856]], "relaxed_in": "r²SCAN", "starting_structure": "a measured one from the Crystallography Open Database"}, "values": {"sites": {"Rb1": {"Vzz_1e21_V_per_m2": -2.31, "asymmetry": 0.0, "Vzz_axis": "along ⟨111⟩", "isotope": "87Rb", "quadrupole_coupling_size_MHz": 7.47, "highest_NQR_line_MHz": 3.73}, "Rb2": {"Vzz_1e21_V_per_m2": -2.96, "asymmetry": 0.71, "Vzz_axis": "at 24° to its shortest bond (to Si)", "isotope": "87Rb", "quadrupole_coupling_size_MHz": 9.54, "highest_NQR_line_MHz": 5.15}, "Si1": {"Vzz_1e21_V_per_m2": -1.06, "asymmetry": 0.0}, "Si2": {"Vzz_1e21_V_per_m2": -1.34, "asymmetry": 0.06}}}, "ground_state": {"method": "r²SCAN", "program": "dft", "energy_above_hull_meV_per_atom": 0, "magnetic_order": "none"}, "run_times": {"this_property": ["r²SCAN single point with electric field gradients (64 atoms, 3×3×3 k-mesh): 28 s on 16 vCPUs (AMD EPYC)."]}}